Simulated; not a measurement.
{"fragment": "Cu(CF3C(O)CC(CF3)O)(vtms)", "formula": "CuSiC10H12O2F6", "abbreviations": {"vtms": "vinyltrimethylsilane, SiC5H12"}, "face": "η₂-CuAl(001)", "about": "Part of a network of reactions for the thermal atomic layer deposition of CuAl on itself. The slab was cut from the crystal at rev-vdW-DF2's lattice (a = 12.064, b = 4.085, c = 6.914 Å), and is 11.3 Å thick, with its lowest 70% of atoms held and Al and Cu outermost. That cell is monoclinic, with β = 124.9°. In rev-vdW-DF2 it had the lowest surface energy of 43 endings of 6 low-index faces that aren't polar, each in its smallest cell, at chemical potentials midway between those of the film's equilibria with its two neighbouring solids. In rev-vdW-DF2's tests of this slab with Cl, CO and an adatom, a finer k-mesh than the energies' moved an energy of adsorption by up to 0.02 eV (1.6%), a wider cell (where the site was the same) by 0.01 eV (1.1%), and more held layers by 0.05 eV (3.6%), where the percentages are of those energies' mean size. The film is taken to be this form of the crystal, though it may grow in another, or be amorphous.", "method": "Plane-wave PAW DFT. rev-vdW-DF2 made the structures and vibrations, from starts that learned potentials proposed, and r²SCAN+rVV10, optB88-vdW and RPBE are single points on those structures. optB88-vdW is close kin to rev-vdW-DF2, so their agreement shows little, and RPBE has no dispersion, so it binds large fragments too weakly. A star marks what is adsorbed. Each fragment is alone in its cell on a clean face, where a film that grows is crowded and rough. Energies are electronic, with no zero-point energy unless they say so. The slab is Al72Cu66, with its lowest 96 atoms held, in a cell of 1.48 nm² by 30 Å, with a dipole correction. Its k-mesh is 2×2 shifted for structures and 3×3 shifted for energies, which are extrapolated from a Gaussian smearing of 0.2 eV. Each energy had a search for lower electronic states. rev-vdW-DF2's also tested for a magnet, and the other methods have spin only where it found one. Free molecules and solids were relaxed in rev-vdW-DF2 too, in cells and meshes of their own, and each method has one cutoff for them and the slab. Atoms count as bonded within 1.22 times the sum of their covalent radii plus 0.1 Å, and hollows of different stacking aren't told apart. Wavenumbers are with the slab held still, so by the reduced mass the stretch of a bond to one of its atoms is too low, by up to about half where that atom is much the lighter.", "search": "The learned potential PET-MAD relaxed 112 starts, which were made by docking it at random sites. It then tried 96 changes to the lowest. Another learned potential relaxed 144 more starts. DFT relaxed 4 of the proposed structures.", "known_errors": ["Against 9 binding energies of H, O and small molecules on Ru, Rh and Ir, derived from measurements, the mean absolute error was 0.33 eV (29% of the mean size) in rev-vdW-DF2, 0.49 (43%) in r²SCAN+rVV10, 0.33 (29%) in optB88-vdW and 0.29 (25%) in RPBE. In rev-vdW-DF2, all of them were too strong. RPBE's error is mostly that of NH₃ and two alkanes, which it binds too weakly or not at all. In rev-vdW-DF2, 7 differences between them of over 0.2 eV (0.61 on average) were 25% off, and 100% had the right sign. So rev-vdW-DF2 missed our pass mark (0.2 eV and 25%, with differences under 50% off and 85% right in sign). Trends between faces are barely tested. No measured case had a halogen, a precursor or a large ligand, or was on Mo or a compound.", "In all 26 whole reactions that were checked against tabulated enthalpies (of metal halides, carbonyls and RuO₄), all four methods put the way from the gaseous precursor to the film too far uphill, by a mean 1.6 to 1.9 eV a molecule (47% to 57% of the mean size). Their spread doesn't show this error, and how it's shared among the steps is unknown.", "A random 75 early fragments were searched again, about three times as hard and from another seed. In rev-vdW-DF2 that found a state over 0.1 eV lower (3% of a mean formation energy) in 6 of them, by at most 0.8 eV. The larger ones among them had had about 50 to 65 starts on PET-MAD, where later ones have 112."], "first_starts_that_became_something_else_on_PET-MAD": {"Cu(CF2C(O)CC(CF3)O)(vtms)* + F*": 20, "Cu(vtms)* + CF3C(O)CC(CF3)O*": 14, "Cu(vtms)* + CF2C(O)CC(CF3)O* + F*": 4, "Cu(CF2C(O)CC(CF2)O)(vtms)* + 2 F*": 1, "others": 3}, "formation_energy_eV": {"reaction": "Cu(solid) + 10 CH4(g) + SiH4(g) + 2 H2O(g) + 6 HF(g) → Cu(CF3C(O)CC(CF3)O)(vtms)* + 21 H2(g)", "rev-vdW-DF2": 10.5, "r²SCAN+rVV10": 11.42, "optB88-vdW": 9.81, "RPBE": 14.78, "range": "4.97 eV, 43% of their mean size (1.61 eV without RPBE)", "signs": "agree"}, "in_rev-vdW-DF2": {"bonded": "Cu to 3 Al and 2 Cu; C to 1 Al (×3); O to 1 Al", "bonds_to_the_slab_Å": {"Cu1–Al(s)": [2.46, 2.51, 2.62], "Cu1–Cu(s)": [2.5, 2.53], "C2–Al(s)": [2.09], "C5–Al(s)": [2.25], "C22–Al(s)": [2.06], "O24–Al(s)": [1.79]}, "own_bonds_Å": {"Cu1–C2": 2.36, "Cu1–C5": 2.08, "C2–C5": 1.55, "C5–Si7": 1.91, "Si7–C8": 1.89, "Si7–C12": 1.88, "Si7–C16": 1.88, "Cu1–O20": 2.1, "O20–C21": 1.25, "C21–C22": 1.43, "C22–C23": 1.37, "C23–O24": 1.31, "C23–C25": 1.53, "C25–F26": 1.36, "C25–F27": 1.35, "C25–F28": 1.36, "C21–C29": 1.56, "C29–F30": 1.36, "C29–F31": 1.35, "C29–F32": 1.34}, "bader_charge_e": -2.86, "bader_charges_e": {"Cu1": -0.01, "C2": -0.62, "C5": -1.19, "Si7": 2.77, "C8": -0.7, "C12": -0.71, "C16": -0.72, "O20": -1.12, "C21": 0.9, "C22": -0.58, "C23": 0.71, "O24": -1.36, "C25": 1.73, "F26": -0.63, "F27": -0.62, "F28": -0.63, "C29": 1.76, "F30": -0.63, "F31": -0.63, "F32": -0.62}, "work_function_eV": {"clean": 4.1, "with_it": 4.63}, "d_band_centre_of_the_bonded_atoms_when_clean_eV": -3.66, "largest_move_of_a_slab_atom_Å": 0.53, "poses_and_their_eV_above_it_on_the_structures_mesh": [["Cu to 3 Al and 2 Cu; C to 1 Al (×3); O to 1 Al", 0.0], ["Cu to 3 Al and 2 Cu; O to 1 Al (×2); C to 1 Al", 0.02], ["Cu to 2 Al and 2 Cu; O to 1 Al (×2); C to 1 Al", 0.02], ["Cu to 3 Al and 2 Cu; C to 1 Al (×3); O to 1 Al (×2); C to 1 Al and 1 Cu", 0.32]], "structure_Å": "Cu1 0.00 0.00 1.20; C2 1.02 -1.88 2.19; H3 1.74 -2.70 2.37; H4 0.23 -1.98 2.94; C5 1.72 -0.50 2.25; H6 2.80 -0.70 2.03; Si7 1.81 0.48 3.89; C8 3.62 0.47 4.41; H9 3.78 1.02 5.35; H10 4.25 0.94 3.64; H11 3.99 -0.56 4.55; C12 0.75 -0.36 5.20; H13 -0.31 -0.40 4.91; H14 0.81 0.20 6.14; H15 1.10 -1.39 5.39; C16 1.27 2.27 3.65; H17 0.23 2.34 3.32; H18 1.91 2.77 2.90; H19 1.37 2.83 4.60; O20 -1.46 0.53 2.62; C21 -2.69 0.39 2.81; C22 -3.64 -0.33 2.02; C23 -4.36 -1.41 2.44; O24 -5.33 -2.04 1.82; C25 -3.98 -2.19 3.70; F26 -3.01 -1.58 4.43; F27 -5.03 -2.39 4.52; F28 -3.49 -3.42 3.36; C29 -3.24 1.34 3.92; F30 -3.35 2.59 3.41; F31 -4.46 0.97 4.37; F32 -2.41 1.40 4.98; Cu(s) 0.24 -0.29 -1.30; Al(s) -1.32 1.43 -0.31; Al(s) 0.30 -2.44 0.31; Cu(s) -1.86 -1.01 -0.12; Al(s) 2.30 0.45 0.30; Al(s) -3.94 0.48 0.15; Al(s) -6.05 -2.32 0.20"}, "run_times": ["a search for a fragment's poses with the learned potential PET-MAD (170 atoms): 3,724 s on 16 vCPUs (Intel Xeon).", "relaxations with a learned potential, and not DFT (170 atoms): 48 s on one shared H100.", "rev-vdW-DF2 relaxation of a slab, 5 runs (138 to 170 atoms): 83 to 1,251 s each on 16 vCPUs (AMD EPYC, Intel Xeon).", "rev-vdW-DF2 single point on a slab, with a search for lower electronic states, 3 runs (138 to 170 atoms): 58 to 1,449 s each on 16 vCPUs (AMD EPYC, Intel Xeon).", "r²SCAN+rVV10 single point on a slab, with a search for lower electronic states, 2 runs (138 to 170 atoms): 311 to 423 s each on 16 vCPUs (AMD EPYC).", "optB88-vdW single point on a slab, with a search for lower electronic states, 2 runs (138 to 170 atoms): 136 to 238 s each on 16 vCPUs (AMD EPYC, Intel Xeon).", "RPBE single point on a slab, with a search for lower electronic states, 2 runs (138 to 170 atoms): 166 to 260 s each on 16 vCPUs (Intel Xeon).", "a run of the DFT code that needed more memory (170 atoms): 861 s on 16 vCPUs (AMD EPYC).", "rev-vdW-DF2 single point on a slab, with a search for lower electronic states (170 atoms): 988 s on 32 vCPUs (Intel Xeon).", "rev-vdW-DF2 force constants of an adsorbate by finite differences in the DFT code, 6 runs (170 atoms): 1,003 to 3,482 s each on 16 vCPUs (AMD EPYC, Intel Xeon)."]}